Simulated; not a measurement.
{"material": "amorphous SiO₂/largely crystalline HfO₂ with an oxide layer of 50% Ba and 50% Th", "family": "dipole layers between amorphous silica and largely crystalline hafnia", "design": {"dopant": "Ba", "codopant": "Th", "share": 50}, "added_cations_1e14_per_cm2": {"Ba": 3.63, "Th": 3.63}, "method": "Learned potentials made this structure. NEP89 quenched the two films, and PET-MAD relaxed them, and then, with every mass set to 25 u, melted the middle of the stack at 5000 K, held it at 3200 K for 4.5 ps, cooled it to 1400 K in 9 ps and then to 100 K, and relaxed it. r²SCAN at 500 eV (PAW, Γ point, dipole correction) then relaxed it for up to 12 steps, towards 0.12 eV/Å. Atoms tagged 0 stayed where the potentials put them, and those tagged 2 moved as one body. The undoped stacks' and crystalline oxides' values were calculated beforehand in the DFT code, with the same PAW files. A threshold shift is the vacuum step of a blank, which is the same stack with a layer of HfO₂, less this stack's.", "check_against_measurements": "This method missed its check: for six elements, differences between mean shifts were 0.32 V off, where 0.25 was allowed and predicting no change gives 0.44. That supports a large change's direction, and not its size. The other quantities are unchecked. No measured shift was compared for Ba. No measured shift was compared for Th.", "limits": "There is no silicon channel, gate metal or fixed charge, and the layer was put at the interface by hand. The potentials have no explicit long-range electrostatics. PET-MAD's energies favour large dipoles more than r²SCAN's do, so it probably exaggerates differences between layers. The slab's free faces can set its gap. The melt's height is fixed by an assumed volume for each oxide, which the added thickness mostly repeats.", "note": "This is one small glass. Its step scatters from glass to glass by 0.6 to 1.2 V, depending on the layer, so only the mean of many is a prediction. A state's shares are as the DFT code divides it among the atoms, and another division would give other shares.", "zero_of_the_shifts": "The blank only adds HfO₂ to HfO₂, which should shift nothing, yet its vacuum step lies 0.26 ± 0.05 V from that of the stack with no layer, for an unknown cause. So the zero of these shifts is unsure by about that much, and those from the blank were mostly more negative than the measured ones.", "threshold_shift_of_all_cells_V": {"mean": -1.018, "standard_error": 0.074, "cells": 128, "mean_from_the_stack_with_no_layer": -0.753}, "r2SCAN": {"vacuum_step_hafnia_less_silica_eV": -0.241, "slab_gap_eV": 4.198, "highest_filled_state_shares": {"Si": 0.0, "O": 0.94, "Hf": 0.04, "Ba": 0.01, "Th": 0.01}, "lowest_empty_state_shares": {"Si": 0.13, "O": 0.64, "Hf": 0.1, "Ba": 0.06, "Th": 0.07}, "threshold_shift_V": -1.132, "largest_force_left_eV_per_angstrom": 0.1, "dopants": {"Ba": {"effective_coordination_number": 5.32, "oxygen_bond_angstrom": 2.724, "share_of_its_oxygens_on_Si": 0.41, "share_of_its_oxygens_on_Hf": 0.59}, "Th": {"effective_coordination_number": 5.82, "oxygen_bond_angstrom": 2.323, "share_of_its_oxygens_on_Si": 0.36, "share_of_its_oxygens_on_Hf": 0.64}}, "Si_O_Si_bridges": 42, "oxygens_on_one_Si": 12, "O_O_bonds": 0}, "structure_from_the_learned_potentials": {"cell_angstrom": [10.5, 10.5, 30.0], "elements": "Si Si Si O Si O Si O O O O Si Si Si Si O O Si O Si Si O O Si O Si O O Si O O Si O Si O Si Si O Si Si Si O O O O O O O O Si O O O O Si O O O O O O O O O O O O O O O O O O Hf Hf O O O O O O O O O Hf O O O O O O O O Hf O O O Hf O Hf O O Hf O Hf Hf Hf O O O Hf O O Hf Hf O O Hf O O Hf Hf O O O Hf Hf O O Hf Hf O Hf O O O O Hf Hf O O Hf O O O Ba Ba Th O O Th O O Th O O O O Th Ba O O Ba O", "tags": "10111100011101110101110110100110100001000111000001010100100100000101011121111211211122212221211122121122112222222211222211212111121121211212122111111111111111111111", "positions_angstrom": [[1.908, 7.701, 11.201], [4.583, 10.281, 6.329], [6.354, 5.89, 13.864], [0.78, 0.463, 10.429], [7.192, 7.144, 11.039], [8.505, 3.827, 10.246], [7.96, 3.932, 8.714], [3.571, 0.845, 5.571], [2.392, 4.998, 7.833], [4.86, 0.552, 13.175], [6.023, 6.84, 9.917], [8.783, 4.198, 14.362], [2.43, 1.911, 6.088], [2.196, 0.959, 11.029], [3.969, 3.23, 10.54], [3.385, 0.324, 10.064], [4.439, 0.126, 7.932], [1.961, 4.898, 12.006], [9.932, 1.533, 7.587], [9.58, 3.801, 11.465], [9.887, 0.746, 11.187], [6.245, 7.342, 14.624], [4.771, 2.489, 9.109], [5.786, 8.481, 15.746], [5.018, 2.806, 11.646], [3.667, 1.329, 8.733], [2.784, 7.005, 9.996], [2.744, 3.464, 5.659], [8.448, 7.494, 6.885], [3.444, 3.856, 16.021], [2.606, 8.934, 11.901], [3.612, 7.319, 6.616], [0.533, 4.485, 11.303], [7.721, 10.218, 6.147], [0.664, 5.128, 5.967], [2.115, 6.365, 8.664], [6.062, 6.389, 8.354], [8.784, 4.328, 12.739], [2.249, 4.91, 6.208], [8.604, 1.15, 8.441], [9.87, 1.815, 5.983], [3.279, 4.656, 11.01], [0.38, 8.078, 10.624], [8.663, 6.667, 10.411], [9.361, 3.34, 5.646], [0.924, 1.578, 5.518], [7.606, 2.42, 8.256], [9.434, 7.773, 8.163], [8.337, 8.736, 5.845], [9.973, 7.184, 9.581], [4.711, 6.505, 7.494], [2.505, 2.466, 10.405], [7.852, 10.403, 7.76], [7.273, 8.656, 11.513], [9.651, 4.77, 6.389], [9.295, 4.494, 7.962], [0.562, 6.103, 9.076], [6.132, 10.405, 5.802], [3.072, 6.178, 5.559], [7.533, 5.168, 14.783], [4.128, 8.732, 6.029], [7.008, 7.414, 7.579], [8.808, 6.131, 6.055], [6.715, 4.896, 8.344], [2.352, 7.602, 7.625], [9.616, 10.418, 12.51], [8.712, 0.802, 5.404], [1.792, 6.49, 12.315], [2.51, 1.845, 7.715], [8.748, 0.762, 10.01], [6.928, 6.246, 12.377], [9.947, 2.253, 11.82], [8.649, 1.688, 24.523], [3.233, 6.744, 20.452], [5.703, 8.339, 19.109], [1.39, 5.899, 16.807], [9.47, 6.984, 18.655], [8.619, 3.439, 22.568], [9.849, 3.278, 18.938], [8.711, 2.636, 14.813], [0.964, 8.674, 24.596], [2.343, 0.565, 18.489], [4.25, 8.69, 20.824], [2.119, 1.697, 20.768], [4.773, 5.176, 23.053], [8.652, 8.68, 24.532], [8.616, 10.428, 22.576], [4.414, 2.819, 18.526], [5.893, 3.43, 22.756], [3.403, 1.681, 24.535], [8.622, 6.938, 22.567], [4.664, 1.702, 20.887], [0.649, 6.933, 22.767], [3.293, 3.453, 20.388], [4.502, 5.045, 20.88], [2.011, 5.016, 20.558], [3.404, 8.672, 24.523], [7.363, 6.93, 24.149], [1.176, 9.786, 14.823], [10.029, 5.184, 23.054], [4.239, 6.979, 18.763], [1.951, 3.285, 18.642], [7.357, 3.434, 24.149], [3.37, 6.91, 22.575], [8.502, 7.149, 20.349], [3.484, 0.149, 20.329], [10.029, 8.679, 23.066], [3.363, 10.433, 22.578], [3.364, 3.421, 22.569], [3.402, 5.167, 24.529], [10.03, 1.682, 23.061], [0.962, 1.682, 24.591], [0.96, 5.182, 24.587], [7.36, 10.432, 24.157], [7.424, 1.092, 15.77], [1.629, 7.376, 19.53], [0.641, 3.432, 22.77], [2.114, 10.428, 24.166], [6.214, 8.677, 24.58], [0.642, 10.429, 22.783], [8.516, 3.332, 20.429], [2.978, 2.212, 17.111], [6.208, 5.181, 24.578], [1.083, 2.665, 16.136], [8.65, 5.188, 24.52], [1.55, 4.512, 15.457], [6.089, 1.735, 19.145], [9.92, 1.718, 20.974], [9.397, 5.23, 20.811], [2.112, 6.924, 24.16], [8.828, 10.387, 20.434], [10.076, 0.136, 18.873], [4.772, 1.681, 23.059], [9.791, 8.689, 21.001], [6.21, 1.687, 24.582], [6.289, 8.025, 17.205], [7.466, 1.458, 20.559], [4.78, 8.676, 23.056], [0.686, 1.744, 19.335], [5.888, 10.431, 22.772], [3.241, 1.172, 15.41], [2.113, 3.428, 24.157], [5.895, 6.926, 22.758], [6.957, 3.615, 19.267], [2.167, 4.15, 13.445], [5.729, 5.171, 17.619], [8.714, 8.472, 13.784], [3.285, 9.76, 13.968], [9.18, 0.112, 15.369], [6.715, 6.676, 19.705], [4.421, 2.758, 13.944], [5.012, 10.396, 18.998], [6.589, 9.81, 15.252], [0.53, 5.399, 18.851], [6.019, 2.41, 15.323], [7.254, 1.146, 17.671], [5.068, 4.99, 13.869], [2.129, 1.077, 12.638], [0.242, 1.204, 14.377], [6.017, 0.28, 10.958], [7.423, 9.073, 19.976], [10.157, 4.849, 14.859], [0.952, 8.818, 17.517], [4.193, 8.603, 15.662]]}, "structure_after_r2SCAN": {"cell_angstrom": [10.5, 10.5, 30.0], "elements": "Si Si Si O Si O Si O O O O Si Si Si Si O O Si O Si Si O O Si O Si O O Si O O Si O Si O Si Si O Si Si Si O O O O O O O O Si O O O O Si O O O O O O O O O O O O O O O O O O Hf Hf O O O O O O O O O Hf O O O O O O O O Hf O O O Hf O Hf O O Hf O Hf Hf Hf O O O Hf O O Hf Hf O O Hf O O Hf Hf O O O Hf Hf O O Hf Hf O Hf O O O O Hf Hf O O Hf O O O Ba Ba Th O O Th O O Th O O O O Th Ba O O Ba O", "tags": "10111100011101110101110110100110100001000111000001010100100100000101011121111211211122212221211122121122112222222211222211212111121121211212122111111111111111111111", "positions_angstrom": [[1.904, 7.665, 11.191], [4.583, 10.281, 6.329], [6.435, 5.714, 13.809], [0.823, 0.375, 10.394], [7.197, 7.045, 11.042], [8.527, 3.797, 10.231], [7.96, 3.932, 8.714], [3.571, 0.845, 5.571], [2.392, 4.998, 7.833], [4.897, 0.454, 13.082], [6.011, 6.83, 9.913], [8.846, 4.016, 14.316], [2.43, 1.911, 6.088], [2.23, 0.88, 11.021], [3.994, 3.195, 10.524], [3.419, 0.287, 10.042], [4.439, 0.126, 7.932], [1.996, 4.857, 11.951], [9.932, 1.533, 7.587], [9.641, 3.747, 11.41], [9.932, 0.692, 11.146], [6.46, 7.178, 14.54], [4.771, 2.489, 9.109], [5.886, 8.292, 15.619], [5.047, 2.77, 11.622], [3.667, 1.329, 8.733], [2.788, 6.986, 9.989], [2.744, 3.464, 5.659], [8.448, 7.494, 6.885], [3.489, 3.68, 15.926], [2.605, 8.92, 11.838], [3.612, 7.319, 6.616], [0.567, 4.484, 11.233], [7.721, 10.218, 6.147], [0.664, 5.128, 5.967], [2.115, 6.365, 8.664], [6.062, 6.389, 8.354], [8.857, 4.218, 12.707], [2.249, 4.91, 6.208], [8.604, 1.15, 8.441], [9.87, 1.815, 5.983], [3.303, 4.632, 10.939], [0.359, 8.016, 10.648], [8.65, 6.6, 10.356], [9.361, 3.34, 5.646], [0.924, 1.578, 5.518], [7.606, 2.42, 8.256], [9.434, 7.773, 8.163], [8.337, 8.736, 5.845], [9.963, 7.151, 9.571], [4.711, 6.505, 7.494], [2.531, 2.41, 10.422], [7.852, 10.403, 7.76], [7.29, 8.535, 11.577], [9.651, 4.77, 6.389], [9.295, 4.494, 7.962], [0.56, 6.097, 9.042], [6.132, 10.405, 5.802], [3.072, 6.178, 5.559], [7.564, 4.927, 14.737], [4.128, 8.732, 6.029], [7.008, 7.414, 7.579], [8.808, 6.131, 6.055], [6.715, 4.896, 8.344], [2.352, 7.602, 7.625], [9.625, 10.37, 12.464], [8.712, 0.802, 5.404], [1.831, 6.447, 12.298], [2.51, 1.845, 7.715], [8.772, 0.721, 9.99], [6.956, 6.036, 12.294], [10.055, 2.209, 11.724], [8.621, 1.489, 24.361], [3.228, 6.553, 20.289], [5.689, 8.15, 18.971], [1.433, 5.766, 16.709], [9.436, 6.774, 18.49], [8.59, 3.239, 22.406], [9.824, 3.087, 18.776], [8.789, 2.441, 14.719], [0.936, 8.475, 24.434], [2.318, 0.383, 18.315], [4.237, 8.486, 20.67], [2.094, 1.488, 20.609], [4.745, 4.977, 22.89], [8.624, 8.481, 24.37], [8.588, 10.228, 22.414], [4.415, 2.64, 18.402], [5.865, 3.23, 22.594], [3.375, 1.481, 24.373], [8.593, 6.739, 22.405], [4.639, 1.502, 20.732], [0.62, 6.733, 22.605], [3.277, 3.264, 20.248], [4.487, 4.846, 20.717], [1.992, 4.829, 20.423], [3.376, 8.472, 24.361], [7.334, 6.73, 23.987], [1.246, 9.595, 14.708], [10.001, 4.985, 22.892], [4.238, 6.785, 18.597], [1.942, 3.11, 18.518], [7.329, 3.234, 23.987], [3.341, 6.71, 22.413], [8.477, 6.963, 20.196], [3.454, -0.051, 20.174], [10.001, 8.48, 22.904], [3.335, 10.234, 22.416], [3.336, 3.221, 22.407], [3.374, 4.968, 24.367], [10.001, 1.482, 22.899], [0.934, 1.483, 24.429], [0.931, 4.983, 24.425], [7.332, 10.232, 23.995], [7.476, 0.899, 15.678], [1.62, 7.181, 19.371], [0.613, 3.232, 22.608], [2.085, 10.228, 24.004], [6.185, 8.478, 24.418], [0.614, 10.23, 22.621], [8.498, 3.133, 20.27], [2.983, 2.026, 17.03], [6.18, 4.981, 24.416], [1.132, 2.515, 16.037], [8.621, 4.989, 24.357], [1.624, 4.388, 15.384], [6.075, 1.536, 19.022], [9.906, 1.524, 20.81], [9.392, 5.035, 20.642], [2.084, 6.724, 23.997], [8.809, 10.188, 20.273], [10.05, -0.046, 18.709], [4.744, 1.482, 22.896], [9.782, 8.502, 20.836], [6.182, 1.487, 24.42], [6.36, 7.878, 17.092], [7.447, 1.265, 20.423], [4.752, 8.476, 22.894], [0.658, 1.554, 19.174], [5.86, 10.231, 22.61], [3.299, 1.002, 15.316], [2.085, 3.228, 23.995], [5.866, 6.727, 22.596], [6.949, 3.408, 19.11], [2.208, 4.071, 13.36], [5.73, 4.972, 17.452], [8.872, 8.331, 13.745], [3.372, 9.629, 13.922], [9.256, -0.086, 15.349], [6.686, 6.487, 19.584], [4.473, 2.639, 13.903], [4.974, 10.205, 18.849], [6.614, 9.658, 15.113], [0.511, 5.207, 18.743], [6.121, 2.266, 15.221], [7.247, 0.902, 17.564], [5.095, 4.894, 13.87], [2.17, 1.004, 12.626], [0.303, 1.037, 14.343], [6.04, 0.157, 10.918], [7.411, 8.88, 19.82], [10.198, 4.674, 14.85], [0.852, 8.607, 17.373], [4.291, 8.309, 15.483]]}, "run_times": ["melt and quench of 2 cells with the learned potential PET-MAD, 64 runs (164 atoms): 2,105 to 6,146 s each on 4 vCPUs (AMD EPYC, Intel Xeon).", "r²SCAN relaxation, 128 runs (164 atoms): 163 to 2,644 s each on 16 vCPUs (AMD EPYC, Intel Xeon).", "HSE06 single point, 4 runs (164 atoms): 470 to 730 s each on 16 vCPUs (AMD EPYC, Intel Xeon)."]}